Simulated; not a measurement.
{"formula": "Ba4HfTi3O12", "space_group": "I4mm", "property": "core-level shift in X-ray photoemission", "of": {"line": "Ti 2p", "reference": "titanium, in space group 194"}, "method": {"name": "r²SCAN without spin–orbit coupling, with a core electron taken out of one atom in a supercell of 80 atoms, and the valence electrons relaxed (ΔSCF). Our own script subtracts the reference crystal's result", "program": "VASP 6.6.1, with our DFT code and pydefect 0.10.1 for a charged supercell's images", "known_error": "In our tests on 16 lines of oxides with a gap, 11 shifts were 0.4 to 1.5 eV above the measured ones, by 1.1 on average, and the others, which were Ti's and those of the narrow-gap Bi₂O₂Se, were up to 0.8 below them."}, "notes": ["The hole leaves the supercell charged. The screening part includes a correction of +0.39 eV for its periodic images, with the electrons' permittivity of 5.0 to 5.4 that our DFT code gives in r²SCAN.", "Counted from the valence band's top, as the known error's measurements of such crystals are too, a shift tells as much of that top as of the atom's charge. Counted from the Fermi level, as most spectra are, the line would lie higher by up to that top's real distance from the conduction band. The top is r²SCAN's, whose error differs between kinds of state, so a small shift between two crystals with unlike tops may be the functional's.", "The sites of Ti are numbered as the structure lists them, and a value without a site is the mean over its atoms.", "A positive shift is a higher binding energy than the reference's. The initial-state part is from the level's depth in the ground state, and the screening part is positive where the hole is screened less well than in the reference. Satellites, vibrations and surfaces are left out.", "The level's depth is from the crystal's own cell, and the screening part from two runs of the supercell with the same settings, with the hole and without. There the hole's atom is a species of its own, and the others may have softer PAW files.", "The reference was calculated at its measured structure.", "The remaining notes are on the crystal's structure and ground state.", "The gap in r²SCAN is typically 20 to 30% too narrow, by our tests."], "structure": {"cell": {"a": 8.061, "c": 8.185}, "sites": [["Ba", "8c", 0.2493, 0.2493, 0], ["Hf", "2a", 0, 0, 0.2527], ["Ti", "2a", 0, 0, 0.7507], ["Ti", "4b", 0, 0.5, 0.2377], ["O", "2a", 0, 0, 0.0001], ["O", "2a", 0, 0, 0.5129], ["O", "4b", 0, 0.5, 0.0154], ["O", "8d", 0.2496, 0, 0.7557], ["O", "8d", 0.2574, 0, 0.2584]], "relaxed_in": "r²SCAN", "starting_structure": "an ordered model of a disordered alloy, made by putting other elements into a structure from the Materials Project or the Crystallography Open Database and relaxing it with the learned potential PET-OMat"}, "values": {"binding_energy_from_the_valence_band_top_eV": 455.5, "binding_energy_shift_eV": 1.7, "initial_state_part_eV": -0.03, "screening_part_eV": 1.73, "binding_energy_from_the_valence_band_top_by_site_eV": {"Ti1": 455.62, "Ti2": 455.45}, "binding_energy_shift_by_site_eV": {"Ti1": 1.82, "Ti2": 1.65}, "initial_state_part_by_site_eV": {"Ti1": 0.18, "Ti2": -0.13}, "screening_part_by_site_eV": {"Ti1": 1.64, "Ti2": 1.78}, "counted_from": "the valence band's top", "reference_counted_from": "the Fermi level"}, "ground_state": {"method": "r²SCAN", "program": "our DFT code", "energy_above_hull_meV_per_atom": 8, "magnetic_order": "none"}, "run_times": {"this_property": ["Our DFT code, r²SCAN DFPT permittivity and Born charges with their ground state (20 atoms, 4×4×4 k-mesh, further k-points of its own for the field's response): 19 s on 16 vCPUs (AMD EPYC).", "pydefect, image-charge correction: 2 s on 4 vCPUs (AMD EPYC).", "Its runs, timed or not, include those on its reference."]}}